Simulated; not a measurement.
{"material": "amorphous Si₆₀H₂₁N₁₉ at 2.312 g/cm³", "family": "covalent amorphous films", "design": {"base": "Si", "second": "H", "second_percent": 21, "third": "N", "third_percent": 19, "fourth": null, "fourth_percent": 0, "packing": 96}, "nominal_atomic_percent": {"H": 21.0, "N": 19.0, "Si": 60.0}, "method": "One cell of this glass, which learned potentials quenched from the melt and DFT then relaxed. One cell's values scatter about the glass's. Springs hindered gas molecules from forming while it was hot, and where there is Si they also hinder any O from bonding to C or H. The density is an input. So fast a quench leaves far more dangling bonds than a real film has, and the composition may really crystallise or unmix. VASP then calculated the cells in r²SCAN+rVV10 at one k-point, without spin. A learned potential proposes how the ions follow a strain or a field, and directions in which it slides are pinned. That can leave one cell's modulus a fifth too high. The moduli are Voigt's averages, an upper bound. Neighbours are counted within 0.4 Å of the sum of their covalent radii but not across four-membered rings, and their means are over the atoms other than hydrogen. The mean bond length averages each kind of bond's median, and leaves out bonds to hydrogen. The formation energy is from the elements' crystals and molecules, with no correction. The electrons' responses are plain r²SCAN's. The spectrum is of independent electrons on a finer mesh, with the empty bands raised by HSE06's shift. The index is at 633 nm, from ε∞ in a finite field, with that spectrum's dispersion.", "check_against_measurements": {"summary": "Against measurements on deposited films, at their measured densities, this method's mean error, and its root-mean-square error in a change, were: Young's modulus 15% high and 31% (9 cases, and 4 with no value); index 31% high and 76% (10 cases, and 7 with no value); dielectric constant κ 4% low and 23% (13 cases, and 1 with no value). Over amorphous materials of all sorts, they were 1% high and 2% for 50 bond lengths, and 1% high and 13% for 53 coordination numbers. The index did no better than predicting no change. No formation energy or thermal conductivity was compared.", "properties": {"Young's modulus": {"bar": "missed, with an error in a change of 31%, against a bar of 22% and 143% for predicting no change", "least_change_taken_as_resolved": "37%"}, "dielectric constant κ": {"bar": "missed, with an error in a change of 23%, against a bar of 15% and 40% for predicting no change", "least_change_taken_as_resolved": "27%"}, "mean bond length": {"bar": "missed, with an error in a change of 2.7% among films, against a bar of 2% and 22% for predicting no change", "least_change_taken_as_resolved": "4%"}, "mean coordination number": {"bar": "missed, with an error in a change of 13% (15% among films), against a bar of 10% and 69% for predicting no change", "least_change_taken_as_resolved": "17%"}}, "failed": {"refractive index": "an error in a change of 76%, against a bar of 3.5% and 18% for predicting no change"}}, "atoms_in_the_cell": {"H": 24, "N": 22, "Si": 69}, "density_g_per_cm3": 2.312, "youngs_modulus_gpa": 112.378, "mean_coordination": 3.736, "mean_bond_length_angstrom": 2.106, "formation_energy_ev_per_atom": -0.18, "pressure_gpa": 0.867, "static_dielectric_constant": 11.314, "refractive_index": 3.189, "bulk_modulus_gpa": 76.397, "shear_modulus_gpa": 44.778, "electronic_dielectric_constant": 8.677, "hse06_gap_between_levels_at_gamma_ev": 0.638, "failures": [], "structure_from_the_learned_potential": {"cubic_cell_side_angstrom": 11.77, "positions_angstrom": {"H": [[5.692, 1.361, 0.46], [4.381, 0.383, 6.128], [4.811, 2.966, 5.795], [1.471, 3.721, 3.869], [8.649, 7.148, 5.182], [5.854, 6.566, 4.088], [7.554, 10.298, 5.505], [4.671, 8.502, 7.931], [4.471, 10.942, 8.942], [4.61, 5.772, 8.929], [4.937, 10.201, 6.247], [9.793, 10.233, 2.065], [6.192, 1.446, 4.207], [7.651, 3.051, 11.746], [8.84, 0.399, 8.814], [9.152, 10.327, 9.348], [9.068, 5.867, 2.935], [2.206, 11.597, 4.553], [8.135, 0.883, 6.664], [4.297, 5.015, 10.914], [4.677, 3.678, 3.417], [6.046, 4.734, 4.825], [6.001, 2.011, 7.386], [8.398, 6.487, 0.081]], "N": [[7.6, 9.283, 1.025], [5.967, 7.239, 0.234], [6.384, 0.776, 9.59], [0.031, 3.434, 6.619], [7.054, 5.555, 9.928], [3.002, 2.766, 10.895], [6.475, 8.127, 6.045], [3.347, 6.864, 11.282], [8.907, 8.804, 7.303], [8.217, 6.28, 7.58], [2.729, 3.273, 1.794], [2.336, 10.867, 7.138], [2.155, 3.735, 8.353], [3.703, 1.419, 8.432], [2.265, 1.881, 6.041], [4.074, 5.874, 2.131], [6.712, 10.137, 8.155], [5.868, 10.045, 10.899], [5.271, 3.57, 0.883], [5.427, 3.306, 9.653], [6.212, 4.553, 7.357], [7.646, 8.262, 9.889]], "Si": [[9.214, 9.922, 0.715], [10.628, 8.751, 7.045], [3.055, 5.388, 5.64], [8.487, 1.128, 2.245], [1.958, 3.635, 0.287], [0.967, 0.183, 1.375], [3.709, 9.142, 1.805], [2.827, 1.563, 2.219], [5.184, 4.396, 5.976], [1.613, 9.679, 0.888], [2.672, 10.223, 10.635], [9.178, 3.3, 8.84], [11.179, 7.916, 4.017], [6.476, 0.401, 3.173], [7.931, 4.599, 7.196], [7.897, 10.581, 4.092], [1.875, 7.333, 6.347], [0.673, 7.507, 0.768], [9.402, 7.306, 2.657], [0.978, 6.697, 2.887], [1.776, 3.479, 6.641], [11.385, 0.98, 11.347], [3.18, 0.666, 6.931], [9.326, 1.45, 5.975], [10.867, 2.241, 7.547], [3.106, 8.011, 10.05], [4.567, 10.556, 0.18], [11.457, 3.239, 0.061], [4.906, 0.629, 1.466], [8.194, 6.694, 9.282], [9.135, 0.426, 0.023], [1.202, 4.988, 9.168], [3.704, 8.827, 4.108], [5.769, 4.862, 8.978], [8.097, 1.246, 9.777], [10.743, 3.251, 2.251], [9.959, 11.734, 4.278], [8.482, 3.39, 2.814], [3.173, 6.538, 3.551], [5.662, 9.251, 7.09], [8.052, 7.562, 6.459], [4.362, 7.1, 0.907], [10.951, 4.537, 5.566], [0.299, 4.582, 3.526], [2.026, 9.697, 5.794], [11.456, 9.951, 5.139], [2.468, 2.304, 9.296], [11.735, 8.73, 9.059], [10.327, 6.899, 10.15], [8.176, 9.446, 8.711], [8.79, 3.642, 5.203], [5.855, 10.917, 9.417], [0.461, 1.01, 9.147], [11.587, 1.198, 3.185], [11.357, 6.797, 6.028], [5.376, 1.87, 8.701], [1.408, 10.694, 8.677], [1.601, 7.167, 8.56], [7.047, 5.918, 11.64], [6.773, 8.677, 11.383], [5.899, 8.019, 4.376], [10.219, 7.803, 0.49], [7.576, 8.737, 2.719], [4.193, 4.145, 2.107], [1.886, 5.867, 11.322], [10.818, 4.6, 10.026], [4.522, 3.58, 11.068], [1.877, 1.293, 4.401], [6.988, 3.927, 0.986]]}}, "structure_relaxed_by_dft": {"cubic_cell_side_angstrom": 11.77, "positions_angstrom": {"H": [[5.83, 1.41, 0.481], [4.395, 0.256, 6.178], [4.853, 2.94, 5.712], [1.488, 3.815, 3.827], [8.676, 7.16, 5.167], [5.762, 6.541, 4.126], [7.619, 10.235, 5.537], [4.88, 8.201, 8.193], [4.464, 10.934, 8.946], [4.491, 5.744, 8.874], [4.658, 9.905, 6.515], [9.834, 10.271, 2.061], [6.173, 1.388, 4.271], [7.684, 3.106, 11.747], [8.899, 0.45, 8.797], [9.113, 10.393, 9.348], [9.171, 5.855, 2.892], [2.273, 11.57, 4.507], [8.085, 0.943, 6.612], [4.254, 5.033, 10.901], [4.703, 3.69, 3.418], [6.085, 4.728, 4.788], [5.946, 2.055, 7.336], [8.368, 6.473, 11.745]], "N": [[7.592, 9.28, 1.06], [5.952, 7.27, 0.213], [6.408, 0.794, 9.526], [0.044, 3.402, 6.581], [6.961, 5.605, 9.884], [2.972, 2.767, 10.898], [6.479, 8.102, 6.063], [3.337, 6.896, 11.265], [8.935, 8.803, 7.305], [8.208, 6.291, 7.585], [2.746, 3.268, 1.786], [2.296, 10.828, 7.172], [2.146, 3.714, 8.342], [3.69, 1.392, 8.441], [2.292, 1.84, 6.038], [4.053, 5.903, 2.124], [6.698, 10.107, 8.14], [5.912, 10.089, 10.894], [5.27, 3.615, 0.876], [5.387, 3.318, 9.63], [6.185, 4.569, 7.33], [7.659, 8.283, 9.889]], "Si": [[9.194, 9.975, 0.735], [10.666, 8.722, 7.05], [3.052, 5.322, 5.616], [8.491, 1.175, 2.319], [1.941, 3.632, 0.3], [0.981, 0.184, 1.347], [3.737, 9.18, 1.814], [2.882, 1.547, 2.193], [5.201, 4.376, 5.922], [1.652, 9.667, 0.863], [2.754, 10.261, 10.631], [9.164, 3.31, 8.811], [11.186, 7.973, 4.058], [6.502, 0.373, 3.218], [7.915, 4.612, 7.185], [7.921, 10.516, 4.118], [1.925, 7.301, 6.303], [0.672, 7.52, 0.758], [9.426, 7.314, 2.673], [0.95, 6.751, 2.887], [1.786, 3.442, 6.622], [11.348, 0.987, 11.352], [3.181, 0.608, 6.946], [9.287, 1.476, 5.901], [10.843, 2.219, 7.5], [3.1, 8.03, 10.018], [4.627, 10.596, 0.213], [11.434, 3.244, 0.074], [5.001, 0.68, 1.472], [8.168, 6.702, 9.288], [9.079, 0.483, 0.065], [1.19, 4.968, 9.159], [3.705, 8.84, 4.13], [5.695, 4.882, 8.94], [8.118, 1.262, 9.768], [10.729, 3.252, 2.262], [9.845, 0.088, 4.109], [8.451, 3.457, 2.794], [3.14, 6.55, 3.553], [5.642, 9.08, 7.218], [8.078, 7.561, 6.454], [4.353, 7.137, 0.901], [10.964, 4.547, 5.555], [0.28, 4.628, 3.497], [1.996, 9.658, 5.799], [11.45, 10.036, 5.201], [2.455, 2.282, 9.301], [11.751, 8.655, 9.074], [10.298, 6.892, 10.217], [8.187, 9.461, 8.697], [8.785, 3.696, 5.185], [5.868, 10.932, 9.394], [0.418, 1.012, 9.145], [11.629, 1.182, 3.198], [11.38, 6.776, 6.032], [5.365, 1.889, 8.671], [1.4, 10.701, 8.734], [1.623, 7.118, 8.505], [6.991, 5.929, 11.604], [6.791, 8.703, 11.384], [5.887, 7.995, 4.391], [10.224, 7.866, 0.513], [7.561, 8.688, 2.751], [4.197, 4.166, 2.116], [1.888, 5.856, 11.34], [10.803, 4.591, 10.034], [4.503, 3.589, 11.062], [1.933, 1.259, 4.387], [6.988, 3.969, 0.982]]}}, "run_times": ["melt and quenches on learned NEPs in LAMMPS, and an anneal on PET-MAD-S 1.6, 6 runs (115 atoms): 2,818 to 2,961 s each on 4 vCPUs (Intel Xeon).", "r²SCAN+rVV10 relaxation in VASP, 6 runs (115 atoms): 483 to 1,259 s each on 16 vCPUs (AMD EPYC, Intel Xeon).", "r²SCAN response to a field in VASP, 4 runs (115 atoms): 987 to 3,382 s each on 16 vCPUs (AMD EPYC, Intel Xeon).", "r²SCAN+rVV10 force constants in VASP, with no result: 710 s on 16 vCPUs (AMD EPYC).", "r²SCAN+rVV10 elastic constants in VASP, 6 runs (115 atoms): 956 to 1,716 s each on 16 vCPUs (AMD EPYC).", "HSE06 levels in VASP, 4 runs (115 atoms): 85 to 176 s each on 16 vCPUs (AMD EPYC, Intel Xeon).", "r²SCAN optical spectrum in VASP, 4 runs (115 atoms): 357 to 639 s each on 16 vCPUs (AMD EPYC, Intel Xeon).", "r²SCAN+rVV10 force constants in VASP, 3 runs (115 atoms): 488 to 1,039 s each on 16 vCPUs (AMD EPYC, Intel Xeon)."]}